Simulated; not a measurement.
{"formula": "AgCoRuF6", "space_group": "P-31c", "property": "Bader charges", "method": {"name": "r²SCAN+U (U = 2.3 eV on Co), with Bader's analysis of the density", "program": "our DFT code", "known_error": "In our tests on over 100 crystals, our DFT code's and VASP's mean charges of an element differed by 0.01 e in the median, and by about 0.3 e at most, in perchlorates, where our DFT code's match a calculation with all the electrons."}, "notes": ["A Bader charge is not an oxidation state: in a salt it's usually smaller, and in an alloy it also counts how the atoms share the space.", "Our own script averages the atoms' charges, and gives any maximum of the density on a bond between two like atoms of a non-metal or metalloid to those atoms.", "The remaining notes are on the crystal's structure and ground state.", "r²SCAN+U can choose the wrong magnetic order, or give one to a crystal that really has none."], "caution": "The crystal's structure or ground state is in some doubt; see the notes after the results.", "values": {"mean_charges_e": {"Ag": 0.85, "Co": 1.55, "Ru": 1.79, "F": -0.7}, "mean_basin_volumes_Å3": {"Ag": 20.2, "Co": 9.5, "Ru": 12.5, "F": 14.2}}, "structure": {"cell": {"a": 5.383, "c": 10.25}, "sites": [["Ag", "2b", 0, 0, 0], ["Co", "2c", "1/3", "2/3", 0.25], ["Ru", "2d", "2/3", "1/3", 0.25], ["F", "12i", 0.0063, 0.3577, 0.6477]], "relaxed_in": "r²SCAN+U (U = 2.3 eV on Co)", "starting_structure": "a calculated one from the Alexandria database"}, "ground_state": {"method": "r²SCAN+U", "program": "our DFT code", "energy_above_hull_meV_per_atom": 56, "magnetic_order": "antiferromagnetic", "kind_of_order_is_decided_in_this_method": false}, "notes_on_the_results": {"notes": ["The remaining notes are on the crystal's structure and ground state.", "The magnetic order is undecided, since the lowest states are too close to rank with confidence.", "The gap depends on the order: in r²SCAN+U and on the same k-points, another state, with a net moment of 4.0 μB per formula unit, has a gap that is 0.06 eV narrower.", "The crystal has moments on Ru, which has no U, and in our tests on such compounds the gap in r²SCAN+U was typically a third of HSE06's.", "The ground state leaves out spin–orbit coupling, which is strong on Ru, and can change or remove the moments, and with them the order and any gap."]}, "run_times": {"this_property": ["Our DFT code, r²SCAN+U single point with Bader charges (18 atoms, 196 k-points, spin-polarised): 37 s on 16 vCPUs (AMD EPYC)."]}}